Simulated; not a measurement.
{"defect": "interstitial H", "place": "1.2 Å into the amorphous GeO₂ from interface 1, Ge(111) under GeO₂", "stack": "GeO₂ on Ge(111)", "series": ["interstitial H in a stack of GeO₂ on Ge(111), by its depth at interface 1, Ge(111) under GeO₂"], "model": "The clean cell has 187 atoms and is 12.0 × 10.6 Å in the plane. It repeats 16 Å of Ge and 12 Å of amorphous GeO₂, with no vacuum. In the plane the Ge has r²SCAN's lattice constant (a = 5.677 Å). The film is one small, fully bonded network of about 3.7 g/cm³, which stands in for the glass. The channel's atoms with one, two and three bonds to O number 7, 0 and 1 at interface 1, and 7, 0 and 1 at interface 2. The cell is one of 48 networks that were annealed by switching bonds under a model of springs, with four H atoms on chosen sorts of site. The learned potential PET-MAD relaxed the lowest, and r²SCAN chose among eight for a low energy, a clean gap, a small field in the channel and a usual density. The cell was aged until 47 anneals and pushes with PET-MAD proposed nothing that r²SCAN put 0.01 eV lower. r²SCAN then relaxed its atoms and its period. A real interface has many local structures, and this is only one.", "method": "Plane-wave PAW DFT in our DFT code, with waves that fade out about a cutoff of 510 eV and end at 561, the one k-point (¼, ¼, ¼) and 0.01 eV of Gaussian smearing. The meta-GGA r²SCAN and the screened hybrid HSE06 each relaxed all the atoms, at a fixed lattice. The learned potential PET-MAD, which knows no charge, relaxed 74 starts near this site and proposed 32 forms. Rough neutral single points, and then the relaxed states' orbitals, suggested which charges could be stable with the Fermi level between about -1.6 and 1.9 eV on HSE06's scale below. No charge past ±4 was tried, nor past ±2 in a cell that differs from the clean one only by an O atom or an added H. r²SCAN relaxed the likeliest forms, and some that were built by rule, with the charge +1, 0 or −1. In each charge that it held, it also relaxed any new form among the lowest two that another learned potential found from those forms and 32 or more distortions. That search had two rounds, whose starts and forms are counted together, repeats included. The second had more and other distortions, and handed up to twice as many forms to r²SCAN. HSE06 relaxed the lowest of them and further starts, with the charge +1, 0 or −1. Each charge's lowest state was then solved again, in every functional, with a free spin and a search for lower electronic states. A charge counts only if it stays at the defect. Its periodic images are removed by this study's own solution of Komsa and Pasquarello's model, with a Gaussian charge and a fitted dipole between layers of calculated permittivity, lined up at the far atoms. As a check, HSE06 relaxed each state again in a cell of twice the area, without that search. A layer's band edges are calculated apart, in the same functional on a k-mesh, and lined up by the potential at its inner atoms. They are the bulk material's, and lack a thin layer's confinement, though a monolayer's are those of the lone sheet. A crystal's have r²SCAN's shift from spin–orbit coupling, which nothing else has, and a glass's lie in the tails of its bands. No energy has vibrations or temperature.", "known_errors": "Against 10 measured levels of dangling bonds at Si and SiC under SiO₂, HSE06 was 0.58 eV off on average (28% of the gap). That failed our check, as it did no better between like cases than predicting no change. On Si its +1/0 levels were on average 0.31 eV too low (28%), and its 0/−1 levels 0.13 eV too high (12%). On SiC those of a C adatom over a second-layer C, which may not be the measured centre, were 2.01 eV too high (62%). Against 46 measured levels of main-group defects in bulk crystals, placed in the middle of such stacks' channels, HSE06 gave a value for 43, and was 0.13 eV off on average (7% of the gap). That missed our marks, but beat predicting no change between like cases. Against 24 measured levels of transition metals placed likewise, HSE06 was 0.18 eV off on average (13% of the gap). That passed our check. Against 9 measured levels in insulators, which are less surely assigned, HSE06 gave a value for 7, and was 0.54 eV off on average (8% of the insulator's calculated gap), mostly too low. That missed our marks, but beat predicting no change between like cases. Against 36 measured valence offsets at insulators, HSE06 was 0.73 eV off on average (36% of their size), mostly too low. That missed our marks, but beat predicting no change between like cases. HSE06's isotropic hyperfine couplings were a median of 22% from 9 measured ones. That missed our marks, but beat predicting no change between like cases. This stack's HSE06 barrier for holes from Ge into amorphous GeO₂, as a mean over its interfaces, is 0.59 eV (15%) under the median of 3 laboratories' measurements, which span 0.9 eV. A 4×4 k-mesh moved r²SCAN's formation energies of seven defects by up to 0.03 eV (about 1%) in a stack on Si that is 12 Å wide, and a Si vacancy's by 0.18 eV (about 5%) in one of 11 Å. The search for forms had one round unless the method says two, and it can miss a lower one, above all in a glass. After one round, a harder search put some charge over 0.1 eV lower in r²SCAN in 18 of 70 random defects, by 0.55 eV on average (19% of those formation energies) and up to 1.3. After two, a third round did so in 8 of 50 others, by 0.47 eV on average (23% of those formation energies) and up to 1.0. A state with fewer than two unpaired electrons had our DFT code's light search for lower electronic states, and its standard one lowered none of 180 such states. In 139 defects, VASP's r²SCAN levels on the same structures differed by 0.02 eV on average (0.8% of the first layer's HSE06 gap).", "notes": ["In HSE06's charge 0 and −1 the H is no atom or hydride, but still a proton on an anion, and each electron beyond charge +1 lies on the stack's own atoms beside it.", "The defect may have further levels in its own layer's wider gap, since a charge whose orbital lies in the bands of Ge can't be kept on it here.", "At a level outside the gap of Ge, one of the two charges would in time give its carrier to those bands. It stays at the defect here, since this thin cell's gap is wider or its own atoms hold it."], "conventions": "Edges, levels and orbitals count from each functional's own valence edge of Ge, where that layer comes nearest to the defect. A formation energy has the Fermi level there, and exchanges atoms with H₂ molecules. Atoms keep their numbers in the clean stack. The near atoms' places count from the defect's centre, with z across the layers. Each is at its periodic image nearest that, so a bond may cross the cell's edge. An IAO charge is an atom's charge in our DFT code's intrinsic atomic orbitals. A distortion includes any shift of whole layers against each other, which so small a cell can exaggerate.", "band_edges_eV": {"HSE06": {"Ge": {"valence": 0.0, "conduction": 0.67}, "amorphous GeO₂": {"valence": -3.33, "conduction": 1.85}}, "HISS": {"Ge": {"valence": 0.0, "conduction": 0.93}, "amorphous GeO₂": {"valence": -3.83, "conduction": 2.45}}, "TASK": {"Ge": {"valence": 0.0, "conduction": 0.73}, "amorphous GeO₂": {"valence": -2.92, "conduction": 2.31}}, "r²SCAN": {"Ge": {"valence": 0.0, "conduction": 0.26}, "amorphous GeO₂": {"valence": -2.67, "conduction": 1.27}}, "G₀W₀ from HSE06, in the bulk crystal, on HSE06's scale, with no like correction to the defect's levels": {"known_error": "G₀W₀'s edges aren't shown to be better than the hybrids'.", "Ge": {"valence": -0.51, "conduction": 0.27}}}, "lowest held charges as the Fermi level rises through the gap of Ge": {"HSE06": ["+1", "−1"], "HISS": ["+1", "−1"], "TASK": ["+1", "−1"], "r²SCAN": ["+1"]}, "charge_transition_levels": [{"charges": "+1/0", "eV": {"HSE06": 0.67, "HISS": 0.84, "TASK": 0.3, "r²SCAN": 0.41}, "against Ge": {"over the conduction edge": ["HSE06", "r²SCAN"], "in the gap": ["HISS", "TASK"]}, "in_HSE06": {"both_charges_can_be_the_lowest": false, "mass_weighted_distortion_angstrom_root_u": 6.7, "that without the shift of the whole Ge against the rest": 6.1, "note": "The two charges differ in their bonds, so the distortion and any relaxation energy include that rebonding, which may have a barrier.", "from the edges of Ge, eV": {"over_valence": 0.67, "under_conduction": 0.0}, "from the edges of amorphous GeO₂, eV": {"over_valence": 4.0, "under_conduction": 1.19}, "at the fixed atoms of charge 0": {"vertical_level_eV": -0.05, "relaxation_energy_eV": 0.71}, "eV in a cell of twice the area": 0.68}}, {"charges": "+1/−1", "eV": {"HSE06": 0.55, "HISS": 0.79, "TASK": 0.3, "r²SCAN": 0.31}, "against Ge": {"in the gap": ["HSE06", "HISS", "TASK"], "over the conduction edge": ["r²SCAN"]}, "in_HSE06": {"both_charges_can_be_the_lowest": true, "mass_weighted_distortion_angstrom_root_u": 12.8, "note": "The two charges differ in their bonds, so the distortion and any relaxation energy include that rebonding, which may have a barrier.", "from the edges of Ge, eV": {"over_valence": 0.55, "under_conduction": 0.11}, "from the edges of amorphous GeO₂, eV": {"over_valence": 3.89, "under_conduction": 1.3}, "eV in a cell of twice the area": 0.56}}, {"charges": "0/−1", "eV": {"HSE06": 0.44, "HISS": 0.75, "TASK": 0.29, "r²SCAN": 0.21}, "against Ge": {"in the gap": ["HSE06", "HISS", "TASK", "r²SCAN"]}, "in_HSE06": {"both_charges_can_be_the_lowest": false, "mass_weighted_distortion_angstrom_root_u": 7.4, "from the edges of Ge, eV": {"over_valence": 0.44, "under_conduction": 0.23}, "from the edges of amorphous GeO₂, eV": {"over_valence": 3.77, "under_conduction": 1.42}, "at the fixed atoms of charge −1": {"vertical_level_eV": -0.12, "relaxation_energy_eV": 0.56}, "eV in a cell of twice the area": 0.45}}], "U = E(q+1) + E(q−1) − 2E(q), in eV, by q": {"0": {"HSE06": -0.23, "HISS": -0.09, "TASK": -0.01, "r²SCAN": -0.2}}, "charge_states": [{"charge": "+1", "formation_energy_eV": {"HSE06": -0.15, "HISS": -0.29, "r²SCAN": 0.11}, "in_HSE06": {"net_spin_moment_mu_B": 0, "atoms": [{"atom": "H188", "bonds_angstrom": {"O168": 0.99}, "iao_charge": 0.4}], "new_bonds_angstrom": {"O168–H188": 0.99}, "largest_move_of_a_host_atom_angstrom": {"within 5 Å": 0.48, "beyond": 0.24}, "included_correction_for_periodic_images_eV": 0.1, "near_atoms_angstrom": {"H188": [-0.03, -0.21, -0.38], "O168": [-0.74, -0.89, -0.43], "O157": [1.29, 1.07, -0.57], "O161": [0.92, 0.54, 1.96], "Ge114": [-0.63, -2.17, 0.9], "Ge105": [1.81, 1.66, 1.0], "Ge85": [-0.93, -1.54, -2.33], "Ge83": [1.09, 1.71, -2.27], "O182": [-0.68, -1.6, 2.52], "O145": [0.85, -2.92, 0.45], "Ge124": [-0.05, -0.12, 3.23], "Ge77": [1.15, -0.56, -3.11], "O150": [-3.21, 0.0, 1.63], "O132": [-1.98, 2.62, 1.54], "O178": [3.22, -1.7, -0.31], "O165": [-1.93, -3.11, 0.31], "O166": [1.27, 3.31, 0.99]}}, "change of HSE06's formation energy in a cell of twice the area, eV": -0.01, "higher_forms_without_the_electronic_search": {"r²SCAN": [{"eV_higher": 0.08, "net_spin_moment_mu_B": 0, "new_bonds_angstrom": {"O157–H188": 1.0}}, {"eV_higher": 0.14, "net_spin_moment_mu_B": 0, "new_bonds_angstrom": {"O178–H188": 0.98}}, {"eV_higher": 0.57, "net_spin_moment_mu_B": 0, "new_bonds_angstrom": {"O161–H188": 0.99}}, {"eV_higher": 0.62, "net_spin_moment_mu_B": 0, "new_bonds_angstrom": {"O145–H188": 0.98}}, {"eV_higher": 0.8, "net_spin_moment_mu_B": 0, "new_bonds_angstrom": {"Ge114–O149": 1.96, "O168–H188": 0.97}, "broken_bonds_angstrom": {"Ge114–O168": 3.16}}, {"eV_higher": 1.03, "net_spin_moment_mu_B": 0, "new_bonds_angstrom": {"Ge77–H188": 1.65, "Ge88–H188": 1.7}, "broken_bonds_angstrom": {"Ge77–Ge88": 3.32}}]}}, {"charge": "0", "formation_energy_eV": {"HSE06": 0.52, "HISS": 0.55, "r²SCAN": 0.52}, "in_HSE06": {"net_spin_moment_mu_B": 1, "atoms": [{"atom": "H188", "bonds_angstrom": {"O168": 0.974}, "iao_charge": 0.38}, {"atom": "Ge85", "bonds_angstrom": {"Ge79": 2.427, "Ge77": 2.434, "Ge75": 2.435}, "bond_angles_degrees": [108.9, 109.7, 111.3], "iao_charge": 0.1, "iao_charge_in_the_clean_stack": 0.51}, {"atom": "O168", "bonds_angstrom": {"H188": 0.974, "Ge114": 1.766}, "bond_angles_degrees": [112.7], "iao_charge": -0.79, "iao_charge_in_the_clean_stack": -0.81}], "new_bonds_angstrom": {"O168–H188": 0.97}, "broken_bonds_angstrom": {"Ge85–O168": 2.68}, "largest_move_of_a_host_atom_angstrom": {"within 5 Å": 0.81, "beyond": 0.37}, "hirshfeld_spins": {"Ge85": 0.44, "Ge75": 0.07, "O168": 0.07}, "hyperfine_couplings_MHz": [{"atom": "Ge85", "isotope": "Ge-73", "isotropic": -248.6, "principal_values": [-293.9, -226.4, -225.4]}, {"atom": "O168", "isotope": "O-17", "isotropic": -54.3, "principal_values": [-76.1, -43.4, -43.3]}, {"atom": "Ge66", "isotope": "Ge-73", "isotropic": -26.6, "principal_values": [-30.2, -25.3, -24.3]}, {"atom": "Ge75", "isotope": "Ge-73", "isotropic": -17.3, "principal_values": [-22.5, -15.4, -14.1]}], "localised_orbitals": [{"eV": -0.07, "spin": "up", "filling": 1.0, "share_on_the_near_atoms": 0.49, "largest_shares": {"Ge85": 0.34, "Ge75": 0.07, "O168": 0.06}}], "included_correction_for_periodic_images_eV": 0.0, "near_atoms_angstrom": {"H188": [0.0, 0.0, 0.0], "O168": [-0.84, -0.48, 0.1], "O157": [1.42, 1.1, -0.51], "Ge114": [-0.66, -1.98, 1.02], "O161": [1.07, 0.61, 2.12], "Ge105": [1.86, 1.72, 1.07], "O145": [0.77, -2.81, 0.48], "Ge83": [1.1, 1.64, -2.21], "Ge85": [-1.0, -1.71, -2.27], "O182": [-0.55, -1.61, 2.72], "Ge77": [1.04, -0.64, -3.04], "Ge124": [-0.01, -0.05, 3.29], "O165": [-2.01, -2.92, 0.53], "O132": [-2.04, 2.65, 1.43], "O178": [3.2, -1.73, -0.32], "O166": [1.23, 3.34, 1.05], "O150": [-3.31, 0.0, 1.68], "Ge79": [-2.97, -0.61, -3.17], "Ge75": [-1.02, -4.04, -2.97]}}, "change of HSE06's formation energy in a cell of twice the area, eV": 0.0, "higher_forms_without_the_electronic_search": {"r²SCAN": [{"eV_higher": 1.04, "net_spin_moment_mu_B": 1, "new_bonds_angstrom": {"Ge77–H188": 1.79, "Ge88–H188": 1.62}, "broken_bonds_angstrom": {"Ge77–Ge88": 3.31}}, {"eV_higher": 1.3, "net_spin_moment_mu_B": 1, "new_bonds_angstrom": {"Ge75–H188": 1.67}}]}}, {"charge": "−1", "formation_energy_eV": {"HSE06": 0.96, "HISS": 1.29, "r²SCAN": 0.73}, "in_HSE06": {"net_spin_moment_mu_B": 0, "atoms": [{"atom": "H188", "bonds_angstrom": {"O168": 0.972}, "iao_charge": 0.38}, {"atom": "Ge85", "bonds_angstrom": {"Ge75": 2.45, "Ge79": 2.47, "Ge77": 2.474}, "bond_angles_degrees": [99.2, 100.4, 100.5], "iao_charge": -0.13, "iao_charge_in_the_clean_stack": 0.51}, {"atom": "O168", "bonds_angstrom": {"H188": 0.972, "Ge114": 1.768}, "bond_angles_degrees": [112.8], "iao_charge": -0.8, "iao_charge_in_the_clean_stack": -0.81}], "new_bonds_angstrom": {"O168–H188": 0.97}, "broken_bonds_angstrom": {"Ge85–O168": 2.99}, "largest_move_of_a_host_atom_angstrom": {"within 5 Å": 1.4, "beyond": 0.58}, "localised_orbitals": [{"eV": -0.1, "spin": "both", "filling": 1.0, "share_on_the_near_atoms": 0.46, "largest_shares": {"Ge85": 0.3, "Ge75": 0.07, "Ge79": 0.06, "Ge77": 0.05}}], "included_correction_for_periodic_images_eV": 0.03, "near_atoms_angstrom": {"H188": [-0.17, 0.06, 0.19], "O168": [-0.93, -0.28, 0.69], "O157": [1.29, 1.06, -0.43], "Ge114": [-0.69, -1.95, 1.22], "Ge105": [1.83, 1.74, 1.08], "O161": [1.15, 0.86, 2.39], "Ge85": [-1.04, -1.76, -1.91], "Ge83": [1.06, 1.57, -2.18], "O145": [0.72, -2.74, 0.55], "Ge77": [0.92, -0.72, -3.0], "Ge124": [-0.02, 0.03, 3.36], "O182": [-0.36, -1.63, 2.93], "O132": [-2.02, 2.63, 1.37], "O178": [3.16, -1.73, -0.35], "O165": [-2.08, -2.94, 1.02], "O166": [1.33, 3.4, 0.94], "O150": [-3.51, 0.04, 1.74], "Ge79": [-2.87, -0.68, -3.17], "Ge75": [-0.98, -3.95, -3.01]}}, "change of HSE06's formation energy in a cell of twice the area, eV": 0.01, "higher_forms_without_the_electronic_search": {"r²SCAN": [{"eV_higher": 0.15, "net_spin_moment_mu_B": 0, "new_bonds_angstrom": {"O157–H188": 0.98}, "broken_bonds_angstrom": {"Ge83–O157": 3.05}}, {"eV_higher": 0.34, "net_spin_moment_mu_B": 0, "new_bonds_angstrom": {"Ge84–H188": 1.51}}, {"eV_higher": 0.42, "net_spin_moment_mu_B": 0, "new_bonds_angstrom": {"Ge83–H188": 1.54}}, {"eV_higher": 0.63, "net_spin_moment_mu_B": 0, "new_bonds_angstrom": {"O168–H188": 0.98}, "broken_bonds_angstrom": {"Ge114–O168": 3.52}}, {"eV_higher": 0.94, "net_spin_moment_mu_B": 0, "new_bonds_angstrom": {"Ge110–H188": 1.56}}, {"eV_higher": 0.99, "net_spin_moment_mu_B": 0, "new_bonds_angstrom": {"Ge75–H188": 1.68}}, {"eV_higher": 1.06, "net_spin_moment_mu_B": 0, "new_bonds_angstrom": {"Ge114–H188": 1.54}}, {"eV_higher": 1.13, "net_spin_moment_mu_B": 0, "new_bonds_angstrom": {"Ge88–H188": 1.59}}, {"eV_higher": 1.26, "net_spin_moment_mu_B": 0, "new_bonds_angstrom": {"Ge85–H188": 1.6}}]}}], "agreement_of_the_functionals": {"formation_energies_of_one_sign": "2 of 3"}, "run_times": ["r²SCAN relaxation in our DFT code (187 atoms): 116 s on 16 vCPUs (AMD EPYC).", "search of the defect's forms with the learned potential PET-MAD, 2 runs (188 atoms): 177 to 361 s each on 16 vCPUs (AMD EPYC, Intel Xeon).", "r²SCAN single point with a search for lower states in our DFT code (187 atoms): 158 s on 16 vCPUs (AMD EPYC).", "r²SCAN rough single points on the proposed forms in our DFT code, 8 runs (188 atoms): 83 to 359 s each on 16 vCPUs (AMD EPYC, AMD EPYC 9755, Intel Xeon).", "r²SCAN relaxation in our DFT code, 35 runs (187 to 188 atoms): 11 to 25 s each on one H100.", "relaxations with a learned potential, and not DFT, 6 runs (188 atoms): 8 to 13 s each on one shared H100.", "r²SCAN single point with a search for lower states in our DFT code, 3 runs (188 atoms): 12 to 15 s each on one H100.", "HSE06 relaxation in our DFT code (187 atoms): 456 s on 16 vCPUs (AMD EPYC).", "HSE06 single point with a search for lower states in our DFT code, 6 runs (187 to 188 atoms): 40 to 44 s each on one H100.", "HSE06 relaxation in our DFT code, 6 runs (188 to 375 atoms): 18 to 110 s each on one H100.", "HISS single point with a search for lower states in our DFT code, 3 runs (188 atoms): 56 to 57 s each on one H100.", "HISS single point with a search for lower states in our DFT code (187 atoms): 71 s on one H200.", "TASK single point with a search for lower states in our DFT code, 3 runs (188 atoms): 13 to 16 s each on one H100.", "TASK single point with a search for lower states in our DFT code (187 atoms): 157 s on 16 vCPUs (AMD EPYC).", "HSE06 relaxation in our DFT code (374 atoms): 2,540 s on 60 vCPUs (Intel Xeon)."]}